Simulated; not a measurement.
{"formula": "Fr2RbGdF6", "space_group": "Fm-3m", "property": "refractive index and optical absorption", "method": {"name": "r²SCAN by independent particles, moved to HSE06's gap, without excitons, local fields, phonons or spin–orbit coupling", "program": "dft", "known_error": "We have no test on magnets, and in our tests on 54 other crystals with direct gaps over 1.2 eV, it missed the refractive index measured below the gap by 3% on average."}, "notes": ["In a magnet one shift for all transitions is crude, and those within an ion's own shell, which colour many such crystals, are missing. r²SCAN misplaces the f levels of Gd, so the transitions from or to them are unreliable.", "Spin–orbit coupling, which is left out, narrows the band gap by an estimated 0.20 eV, and may move the onsets by as much.", "The onsets rest on HSE06's gap, which is too narrow in such halides, and leave out excitons, which lower a real edge and so take back part of that error. In our tests on five, that gap lay from 1.5 eV under the measured edge of absorption to 0.3 above it.", "The remaining notes are on the crystal's structure and ground state.", "Nearly all the compounds of Fr from which the hull is built are copies of like elements' compounds, so a missing competing phase is likelier than usual.", "The gap of a halide in r²SCAN is typically 25 to 35% too narrow, by our tests.", "With spin–orbit coupling a gap in r²SCAN is usually too narrow, so it needn't be nearer the real one than the gap without.", "r²SCAN can choose the wrong magnetic order, or give one to a crystal that really has none."], "caution": "The crystal's structure or ground state is in some doubt; see the notes after the results.", "values": {"refractive_index_at_long_wavelengths": 1.5, "electronic_permittivity": 2.24, "refractive_index_at_589_nm": 1.5, "abbe_number": 89, "onset_of_direct_absorption_at_1_per_μm_eV": 8.55, "onset_above_band_gap_eV": 1.03, "onset_of_direct_absorption_at_10_per_μm_eV": 9.21, "direct_absorption_at_589_nm_per_μm": 0, "efficiency_of_an_ideal_solar_cell_0.5_μm_thick_by_direct_absorption_percent": 0.0}, "structure": {"cell": {"a": 9.783}, "sites": [["Fr", "8c", 0.25, 0.25, 0.25], ["Rb", "4a", 0, 0, 0], ["Gd", "4b", 0.5, 0.5, 0.5], ["F", "24e", 0.2739, 0, 0]], "relaxed_in": "r²SCAN", "starting_structure": "a guess, made by putting other elements into another crystal's structure, with its cell estimated from like compounds, by learned potentials and a fit to DFT's volumes"}, "ground_state": {"method": "r²SCAN", "program": "dft", "energy_above_hull_meV_per_atom": 0, "magnetic_order": "ferromagnetic", "kind_of_order_is_decided_in_this_method": false}, "notes_on_the_results": {"notes": ["Every transition is moved up by 1.75 eV, which makes the least direct gap 7.54 eV, as in HSE06. That is also its band gap, to within 0.02 eV.", "The transition across r²SCAN's least direct gap, at Γ, is allowed: its Kane energy 2|p|²/m is 1.08 eV, as a mean over polarisations. That is summed over the 3 transitions within about 0.03 eV of the lowest.", "Direct absorption that is under 1 per μm, but can still matter in a thick piece, begins at the least direct gap of 7.54 eV.", "Up to 15 eV, the mean ε₂, smoothed by 0.1 eV, has peaks of 1.9 at 10.3 eV and 2.4 at 11.8 eV.", "The remaining notes are on the crystal's structure and ground state.", "The magnetic order is undecided, since the lowest states are too close to rank with confidence.", "The gap depends on the order: in r²SCAN and on the same k-points, another state, with opposed spins and no net moment, has a gap that is 0.07 eV wider."]}, "run_times": {"this_property": ["HSE06 single point with band energies (10 atoms, 3×3×3 k-mesh, bands at 3 k-points, spin-polarised): 23 s on 16 vCPUs (Intel Xeon).", "r²SCAN single point with independent-particle optics, 2 runs (10 atoms, 6×6×6 k-mesh, spin-polarised): 54 s (1 k-point for the optics, 41 empty bands) and 3.6 min (60 empty bands, k·p interpolation between the k-points) on 4 vCPUs.", "Together these used 24 vCPU-minutes."]}}